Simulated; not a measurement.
{"material": "amorphous SiO₂/largely crystalline HfO₂ with an oxide layer of 75% Ta and 25% B", "family": "dipole layers between amorphous silica and largely crystalline hafnia", "design": {"dopant": "Ta", "codopant": "B", "share": 25}, "added_cations_1e14_per_cm2": {"B": 1.81, "Ta": 5.44}, "method": "Learned potentials made this structure. NEP89 quenched the two films, and PET-MAD relaxed them, and then, with every mass set to 25 u, melted the middle of the stack at 5000 K, held it at 3200 K for 4.5 ps, cooled it to 1400 K in 9 ps and then to 100 K, and relaxed it. r²SCAN at 500 eV (PAW, Γ point, dipole correction) then relaxed it for up to 12 steps, towards 0.12 eV/Å. Atoms tagged 0 stayed where the potentials put them, and those tagged 2 moved as one body. The undoped stacks' and crystalline oxides' values were calculated beforehand in the DFT code, with the same PAW files. A threshold shift is the vacuum step of a blank, which is the same stack with a layer of HfO₂, less this stack's.", "check_against_measurements": "This method missed its check: for six elements, differences between mean shifts were 0.32 V off, where 0.25 was allowed and predicting no change gives 0.44. That supports a large change's direction, and not its size. The other quantities are unchecked.", "limits": "There is no silicon channel, gate metal or fixed charge, and the layer was put at the interface by hand. The potentials have no explicit long-range electrostatics. PET-MAD's energies favour large dipoles more than r²SCAN's do, so it probably exaggerates differences between layers. The slab's free faces can set its gap. The melt's height is fixed by an assumed volume for each oxide, which the added thickness mostly repeats.", "note": "This is one small glass. Its step scatters from glass to glass by 0.6 to 1.2 V, depending on the layer, so only the mean of many is a prediction. A state's shares are as the DFT code divides it among the atoms, and another division would give other shares.", "zero_of_the_shifts": "The blank only adds HfO₂ to HfO₂, which should shift nothing, yet its vacuum step lies 0.26 ± 0.05 V from that of the stack with no layer, for an unknown cause. So the zero of these shifts is unsure by about that much, and those from the blank were mostly more negative than the measured ones. This layer's mean shift is negative from the blank and positive from the stack with no layer, so the calculation doesn't show which way it moves a threshold.", "threshold_shift_of_all_cells_V": {"mean": -0.189, "standard_error": 0.071, "cells": 127, "mean_from_the_stack_with_no_layer": 0.075}, "r2SCAN": {"vacuum_step_hafnia_less_silica_eV": -1.831, "slab_gap_eV": 3.957, "highest_filled_state_shares": {"Si": 0.0, "O": 0.94, "Hf": 0.02, "Ta": 0.01, "B": 0.02}, "lowest_empty_state_shares": {"Si": 0.01, "O": 0.35, "Hf": 0.05, "Ta": 0.6, "B": 0.0}, "threshold_shift_V": -0.311, "largest_force_left_eV_per_angstrom": 0.081, "dopants": {"B": {"effective_coordination_number": 2.99, "oxygen_bond_angstrom": 1.37, "share_of_its_oxygens_on_Si": 0.2, "share_of_its_oxygens_on_Hf": 0.2}, "Ta": {"effective_coordination_number": 5.24, "oxygen_bond_angstrom": 1.938, "share_of_its_oxygens_on_Si": 0.36, "share_of_its_oxygens_on_Hf": 0.54}}, "Si_O_Si_bridges": 41, "oxygens_on_one_Si": 14, "O_O_bonds": 0}, "structure_from_the_learned_potentials": {"cell_angstrom": [10.5, 10.5, 30.0], "elements": "Si Si O O O Si O Si Si O O Si O O Si O O O O O O Si O O Si Si Si Si O O O Si O O O O Si O Si O O O O O Si O O O Si O O Si O Si O O Si O O O Si O Si O O O O O Si O Si O Hf O Hf O O O O O O O O O Hf Hf Hf Hf O O O O O O O Hf Hf Hf O O O O O Hf Hf O O O O Hf O Hf O O O Hf O Hf Hf O Hf O O Hf O O O O Hf Hf Hf O Hf O O O O O Hf O Hf O O O O Ta O O Ta Ta O O O O O O B O Ta O O O O O Ta O B Ta O O", "tags": "11010011101110000100101101000010011000100000001101111100010111110011101111111111112121212122211211222122222122221212212212121221212111212111122211111111111111111111111111", "positions_angstrom": [[7.728, 7.24, 17.235], [5.666, 7.448, 9.799], [6.332, 1.3, 5.454], [8.541, 5.689, 14.661], [5.314, 8.679, 8.661], [4.929, 1.329, 6.307], [4.417, 3.959, 12.831], [7.599, 2.907, 10.42], [6.23, 9.126, 12.265], [9.841, 3.925, 7.181], [5.975, 3.019, 10.803], [3.781, 0.092, 11.638], [9.964, 5.428, 12.503], [1.359, 10.039, 5.7], [8.41, 9.022, 7.648], [3.289, 8.158, 5.881], [5.456, 6.79, 6.677], [6.421, 4.007, 14.492], [3.045, 9.826, 7.893], [9.927, 9.384, 7.219], [4.378, 6.522, 10.245], [8.284, 3.799, 7.642], [3.15, 3.03, 10.616], [6.639, 9.061, 13.832], [10.483, 0.13, 6.346], [7.673, 9.13, 15.07], [7.74, 1.018, 6.228], [6.879, 6.454, 7.372], [4.402, 2.863, 6.388], [0.426, 1.409, 7.216], [9.925, 10.223, 10.919], [3.821, 6.833, 6.66], [3.861, 0.31, 5.617], [4.302, 2.36, 14.946], [0.704, 7.618, 18.953], [8.003, 7.577, 7.043], [0.567, 2.962, 7.607], [3.082, 6.84, 8.138], [1.617, 3.601, 10.351], [7.867, 2.301, 7.215], [8.279, 9.181, 9.24], [9.19, 0.723, 5.474], [6.716, 6.516, 8.991], [3.444, 5.372, 6.033], [4.472, 10.071, 8.667], [1.948, 3.514, 7.033], [4.31, 1.472, 12.276], [4.298, 0.128, 10.124], [2.856, 9.693, 6.263], [8.953, 8.322, 14.51], [8.512, 3.31, 11.703], [3.314, 5.749, 9.296], [6.3, 7.855, 11.24], [9.878, 3.8, 12.438], [8.104, 3.951, 9.234], [0.556, 2.949, 9.225], [3.469, 4.04, 6.983], [6.099, 1.588, 18.797], [7.447, 10.14, 7.01], [7.066, 5.84, 16.875], [4.838, 3.787, 14.409], [4.64, 9.446, 12.373], [3.5, 4.968, 16.892], [8.192, 0.03, 15.756], [3.98, 4.497, 8.488], [5.157, 0.792, 7.841], [2.191, 10.352, 11.552], [8.018, 1.394, 9.936], [4.501, 2.921, 11.568], [7.414, 4.981, 6.947], [8.396, 10.366, 10.4], [7.281, 10.145, 11.576], [7.556, 6.167, 20.496], [9.342, 7.579, 17.291], [7.591, 1.242, 20.324], [1.01, 1.097, 15.732], [0.527, 10.127, 18.976], [4.454, 5.138, 18.221], [5.859, 7.788, 20.879], [7.569, 10.039, 18.602], [2.499, 5.216, 20.403], [9.321, 2.546, 20.839], [2.334, 9.525, 24.538], [7.348, 7.48, 18.839], [2.332, 2.84, 23.012], [9.76, 1.47, 14.926], [5.832, 8.089, 23.018], [9.355, 9.05, 19.228], [4.083, 6.686, 22.532], [5.921, 2.6, 20.918], [9.334, 9.521, 24.543], [7.582, 9.208, 22.725], [2.332, 1.464, 24.485], [0.677, 4.983, 18.826], [3.888, 2.745, 19.193], [4.085, 0.175, 24.11], [2.408, 9.151, 19.177], [9.456, 3.776, 18.973], [2.333, 6.715, 24.487], [0.583, 9.208, 22.722], [0.586, 6.687, 22.531], [0.761, 3.369, 11.695], [0.582, 3.958, 22.72], [5.833, 2.841, 23.012], [7.584, 0.174, 24.111], [2.33, 4.273, 24.539], [7.581, 6.688, 22.532], [2.39, 0.127, 20.595], [4.082, 1.437, 22.528], [7.583, 5.424, 24.111], [0.585, 1.436, 22.527], [9.333, 2.84, 23.012], [0.679, 2.439, 18.873], [5.834, 4.269, 24.541], [5.929, 10.437, 20.762], [4.082, 5.424, 24.113], [7.584, 1.436, 22.528], [5.786, 9.084, 19.289], [0.584, 5.424, 24.11], [9.333, 6.711, 24.485], [0.526, 1.123, 20.453], [4.083, 3.959, 22.724], [8.533, 1.938, 18.465], [9.333, 8.09, 23.016], [9.429, 5.283, 20.599], [4.086, 9.211, 22.721], [9.333, 1.46, 24.481], [9.21, 10.486, 20.648], [2.334, 8.091, 23.015], [4.252, 1.163, 20.407], [0.584, 0.175, 24.108], [5.687, 5.261, 20.547], [4.117, 6.482, 20.392], [9.737, 0.346, 13.372], [5.832, 9.518, 24.546], [4.142, 10.258, 18.87], [9.334, 4.271, 24.539], [2.356, 7.834, 20.856], [5.739, 3.711, 19.019], [6.445, 3.304, 17.112], [0.656, 6.307, 20.472], [5.834, 1.459, 24.479], [7.584, 3.959, 22.722], [5.83, 6.71, 24.487], [1.672, 10.045, 14.077], [2.14, 3.637, 19.162], [4.134, 4.888, 15.415], [1.753, 8.81, 17.01], [0.942, 7.231, 16.992], [7.136, 1.387, 17.119], [6.974, 8.349, 16.333], [4.12, 7.824, 18.921], [9.296, 7.789, 20.789], [9.928, 3.163, 13.92], [7.59, 4.51, 19.259], [8.152, 2.397, 15.762], [4.362, 1.164, 15.597], [5.549, 0.787, 16.216], [0.572, 9.861, 12.455], [3.291, 0.338, 15.629], [9.276, 4.293, 17.039], [0.64, 6.659, 15.165], [1.96, 5.182, 9.996], [2.11, 2.629, 20.903], [9.87, 6.786, 13.836], [2.542, 3.714, 17.261], [1.993, 0.33, 15.154], [7.791, 4.392, 15.834], [2.521, 6.266, 17.002], [0.262, 8.035, 12.588]]}, "structure_after_r2SCAN": {"cell_angstrom": [10.5, 10.5, 30.0], "elements": "Si Si O O O Si O Si Si O O Si O O Si O O O O O O Si O O Si Si Si Si O O O Si O O O O Si O Si O O O O O Si O O O Si O O Si O Si O O Si O O O Si O Si O O O O O Si O Si O Hf O Hf O O O O O O O O O Hf Hf Hf Hf O O O O O O O Hf Hf Hf O O O O O Hf Hf O O O O Hf O Hf O O O Hf O Hf Hf O Hf O O Hf O O O O Hf Hf Hf O Hf O O O O O Hf O Hf O O O O Ta O O Ta Ta O O O O O O B O Ta O O O O O Ta O B Ta O O", "tags": "11010011101110000100101101000010011000100000001101111100010111110011101111111111112121212122211211222122222122221212212212121221212111212111122211111111111111111111111111", "positions_angstrom": [[7.62, 7.118, 17.151], [5.658, 7.44, 9.792], [6.332, 1.3, 5.454], [8.575, 5.546, 14.654], [5.314, 8.679, 8.661], [4.929, 1.329, 6.307], [4.325, 3.94, 12.798], [7.567, 2.892, 10.391], [6.16, 9.133, 12.229], [9.841, 3.925, 7.181], [5.954, 3.024, 10.796], [3.725, 0.1, 11.612], [9.884, 5.348, 12.423], [1.359, 10.039, 5.7], [8.41, 9.022, 7.648], [3.289, 8.158, 5.881], [5.456, 6.79, 6.677], [6.284, 3.99, 14.489], [3.045, 9.826, 7.893], [9.927, 9.384, 7.219], [4.375, 6.514, 10.245], [8.284, 3.799, 7.642], [3.135, 2.992, 10.581], [6.512, 9.11, 13.81], [10.483, 0.13, 6.346], [7.557, 9.046, 15.028], [7.74, 1.018, 6.228], [6.879, 6.454, 7.372], [4.402, 2.863, 6.388], [0.426, 1.409, 7.216], [9.863, 10.282, 10.906], [3.821, 6.833, 6.66], [3.861, 0.31, 5.617], [4.19, 2.304, 14.9], [0.565, 7.396, 18.844], [8.003, 7.577, 7.043], [0.567, 2.962, 7.607], [3.082, 6.84, 8.138], [1.612, 3.587, 10.344], [7.867, 2.301, 7.215], [8.279, 9.181, 9.24], [9.19, 0.723, 5.474], [6.716, 6.516, 8.991], [3.444, 5.372, 6.033], [4.472, 10.071, 8.667], [1.948, 3.514, 7.033], [4.299, 1.456, 12.263], [4.235, 0.159, 10.1], [2.856, 9.693, 6.263], [8.779, 8.195, 14.407], [8.496, 3.209, 11.686], [3.31, 5.746, 9.295], [6.292, 7.848, 11.234], [9.858, 3.719, 12.404], [8.104, 3.951, 9.234], [0.556, 2.949, 9.225], [3.469, 4.04, 6.983], [5.957, 1.415, 18.725], [7.447, 10.14, 7.01], [6.964, 5.715, 16.794], [4.703, 3.746, 14.379], [4.562, 9.411, 12.296], [3.324, 4.845, 16.862], [8.122, -0.091, 15.741], [3.98, 4.497, 8.488], [5.157, 0.792, 7.841], [2.13, 10.399, 11.577], [7.941, 1.383, 9.872], [4.475, 2.901, 11.542], [7.414, 4.981, 6.947], [8.334, 10.382, 10.376], [7.21, 10.157, 11.544], [7.412, 5.962, 20.436], [9.226, 7.49, 17.155], [7.438, 1.033, 20.259], [0.906, 0.964, 15.719], [0.374, 9.905, 18.95], [4.323, 4.986, 18.16], [5.733, 7.577, 20.807], [7.421, 9.847, 18.582], [2.371, 5.002, 20.343], [9.177, 2.326, 20.791], [2.192, 9.285, 24.481], [7.279, 7.306, 18.772], [2.19, 2.601, 22.956], [9.678, 1.394, 14.898], [5.689, 7.85, 22.961], [9.194, 8.851, 19.192], [3.94, 6.447, 22.475], [5.782, 2.388, 20.859], [9.191, 9.281, 24.486], [7.439, 8.969, 22.669], [2.189, 1.225, 24.428], [0.514, 4.737, 18.849], [3.754, 2.566, 19.14], [3.942, -0.064, 24.053], [2.279, 8.949, 19.126], [9.302, 3.571, 18.955], [2.19, 6.475, 24.431], [0.44, 8.968, 22.666], [0.443, 6.448, 22.474], [0.769, 3.336, 11.696], [0.44, 3.718, 22.663], [5.69, 2.602, 22.956], [7.441, -0.066, 24.054], [2.188, 4.034, 24.482], [7.438, 6.449, 22.475], [2.249, -0.092, 20.541], [3.939, 1.198, 22.472], [7.44, 5.185, 24.054], [0.442, 1.197, 22.47], [9.19, 2.601, 22.955], [0.541, 2.204, 18.829], [5.691, 4.03, 24.485], [5.774, 10.238, 20.703], [3.94, 5.185, 24.057], [7.441, 1.197, 22.471], [5.644, 8.901, 19.233], [0.441, 5.184, 24.054], [9.191, 6.472, 24.429], [0.378, 0.896, 20.399], [3.94, 3.719, 22.668], [8.4, 1.738, 18.416], [9.19, 7.851, 22.96], [9.274, 5.08, 20.573], [3.943, 8.971, 22.664], [9.19, 1.221, 24.424], [9.054, 10.272, 20.608], [2.191, 7.851, 22.959], [4.102, 0.974, 20.338], [0.441, -0.064, 24.052], [5.542, 5.054, 20.497], [3.978, 6.269, 20.328], [9.654, 0.247, 13.378], [5.69, 9.279, 24.49], [4.004, 10.074, 18.816], [9.191, 4.032, 24.483], [2.192, 7.608, 20.796], [5.591, 3.531, 18.954], [6.344, 3.156, 17.068], [0.506, 6.113, 20.401], [5.691, 1.219, 24.423], [7.441, 3.719, 22.666], [5.687, 6.47, 24.431], [1.537, 9.878, 14.074], [1.986, 3.423, 19.117], [3.953, 4.813, 15.381], [1.695, 8.743, 16.973], [0.817, 7.196, 16.865], [7.003, 1.273, 17.036], [6.85, 8.234, 16.269], [3.978, 7.634, 18.875], [9.188, 7.572, 20.737], [9.906, 3.075, 13.887], [7.444, 4.325, 19.203], [8.005, 2.28, 15.651], [4.256, 1.088, 15.506], [5.443, 0.69, 16.105], [0.497, 9.812, 12.409], [3.196, 0.251, 15.521], [9.153, 4.108, 17.028], [0.607, 6.692, 15.006], [1.962, 5.172, 10.006], [1.992, 2.389, 20.85], [9.785, 6.728, 13.722], [2.4, 3.564, 17.229], [1.879, 0.201, 15.118], [7.719, 4.28, 15.768], [2.31, 6.114, 16.99], [0.14, 7.989, 12.465]]}, "run_times": ["melt and quench of 2 cells with the learned potential PET-MAD, 64 runs (170 atoms): 2,229 to 7,857 s each on 4 vCPUs (AMD EPYC, Intel Xeon).", "r²SCAN relaxation, 128 runs (170 atoms): 117 to 1,176 s each on 16 vCPUs (AMD EPYC, Intel Xeon).", "HSE06 single point, 4 runs (170 atoms): 427 to 1,407 s each on 16 vCPUs (AMD EPYC, Intel Xeon)."]}